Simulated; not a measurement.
{"formula": "Mn2RuN", "space_group": "R3m", "property": "magnetic ground state among collinear orders", "method": {"name": "r²SCAN", "program": "dft", "known_error": "On metals of V to Ni other than oxides and halides in our tests, it told rightly whether a magnet has a net moment or is an antiferromagnet in 82 of 96, made strong magnets' net moments 14% too large on average, and gave moments to 13 of 22 that have no magnetic order. Its competing phases and elements may have used any of our builds. Put on one zero, their energies agreed within 0.13 meV per atom in nine of ten, but about one magnetic run in fifty ended in another state."}, "notes": ["The moments are spins alone, and a site's is that within a sphere whose radius is about 0.4 of its atom's shortest bond.", "A label such as Mn1 counts that element's sites, in the structure's order.", "Plain r²SCAN's moments in the antiferromagnetic metals that we tested were about right where the measured ones are large, but 1 to 2 μB too high where those are about 2 μB or less. Plain r²SCAN also gives moments, small or large, to many metals that have no magnetic order.", "r²SCAN's large moments on Mn made several metals' volumes over 5% too large in our tests."], "caution": "Some of these results are doubtful; see the notes after them.", "structure": {"cell": {"a": 2.806, "c": 19.698}, "sites": [["Mn", "3a", 0, 0, 0], ["Mn", "3a", 0, 0, 0.2112], ["Ru", "3a", 0, 0, 0.4401], ["N", "3a", 0, 0, 0.6046]], "relaxed_in": "r²SCAN", "starting_structure": "a calculated one from the Alexandria database"}, "values": {"magnetic_order": "antiferromagnetic", "kind_of_order_is_decided_in_this_method": true, "net_moment_μB_per_formula_unit": 0.0, "site_moments_μB": {"Mn1": [3.07, -3.07], "Mn2": [2.79, -2.79], "Ru": [0.27, -0.27], "N": [0.04, -0.04]}, "list_of_orders": [{"order": "the ground state's order (spins opposed in 2/3 of the Mn1–Mn1 pairs at 2.81 Å, 2/3 of the Mn1–Mn2 pairs at 2.90 Å, none at 4.04 Å and none at 4.16 Å)", "energy_meV_per_magnetic_atom": -306}, {"order": "spins opposed in 2/3 of the Mn1–Mn1 pairs at 2.81 Å, 2/3 of the Mn1–Mn2 pairs at 2.90 Å, none at 4.04 Å and all at 4.16 Å", "energy_meV_per_magnetic_atom": -294}, {"order": "spins opposed in 2/3 of the Mn1–Mn1 pairs at 2.81 Å, 1/3 of the Mn1–Mn2 pairs at 2.90 Å, all at 4.04 Å and all at 4.16 Å", "energy_meV_per_magnetic_atom": -233}, {"order": "parallel spins", "energy_meV_per_magnetic_atom": 0}]}, "ground_state": {"method": "r²SCAN", "program": "dft", "energy_above_hull_meV_per_atom": 101}, "notes_on_the_results": {"notes": ["By their coarse meshes of k-points, the list's energies can be several meV off.", "Spins are opposed in 2/3 of the Mn1–Mn1 pairs at 2.81 Å and in 2/3 of the Mn2–Mn2 pairs at 2.81 Å. The spins form alternating (110) layers, 1.4 Å apart. The pairs that N bridges at over 140° are Mn–N–Mn at 4.04 Å (179°), all parallel.", "This is the lowest state found from 27 collinear starts. The list's distances and energies, per Mn, are from rougher runs with fewer k-points, on one structure close to the final one. With the two compared states relaxed and with the full k-points, this state lies 270 meV per Mn below parallel spins. The list leaves out further states, from −54 up.", "In its magnetic order, a distortion strains the crystal by up to 0.5% and shifts atoms by up to 0.05 Å, which is averaged out in the structure that is given. Before that averaging, Mn2 has 3 N (1 at 1.98 and 2 at 2.02 Å)."]}}